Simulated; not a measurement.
{"property": "binding of a point defect to a dislocation", "host": "AlSb", "host_structure": "zinc-blende", "dislocation": "30° Shockley partial", "burgers_vector": "1/6⟨112⟩, 2.52 Å long", "line": "⟨110⟩", "glide_plane": "{111}", "core": "Sb core", "form": "glide set, with its core atoms paired along the line", "defect": "Sb vacancy", "series": ["Substitutes for Sb, and its vacancy, at the 30° Shockley partial (Sb core) in AlSb, by defect", "Sb vacancy at the dislocations of AlSb, by dislocation"], "definition": "The defect's energy in the perfect crystal less that at its best place found at the core, each over the same cell without it, so that a positive value means attraction. The defect is defined by the atoms added and removed, and may take any shape. The main value has the Fermi level at the middle of each method's own gap, and on each side the charge that HSE06 makes stable there, among those found. The cores' own bands keep their filling.", "cell": "A periodic cell of 576 atoms, 17.5 Å long along the line, has two straight dislocations of opposite sign, joined by a ribbon of intrinsic stacking fault. Each lies 21 Å from the nearest other, and the cell was strained to cancel its mean stress, except along the line. The two cores are chemically unlike, and can carry opposite charges, which shifts each one's electrostatic potential. One dislocation takes the defect.", "method": "Plane-wave PAW DFT in our DFT code, at 0 K, with no vibrations or spin–orbit coupling. Every run has a cutoff of 330 eV (the middle of its fade, and below the program's default for many elements), with our DFT code's larger frozen core for Sb, and Gaussian smearing of 0.01 eV. r²SCAN relaxed the structures, at its own lattice. The values in HSE06 and a dielectric-dependent r²SCAN hybrid (9.7% exact exchange, which is 1/ε∞ in r²SCAN) are single points on those. Each supercell's energy follows our DFT code's search for lower electronic states, magnetic ones included. The reference is a perfect supercell of 576 atoms with the same length along the line. Forces are under 0.02 eV/Å, at the k-point (¼, ¼, ¼). Charged cells have Kumagai and Oba's correction, with r²SCAN's static permittivity (a mean of 11.6), and the two cells are aligned by the potential at the atoms farthest from the cores. A charge counts only where our own test finds its carriers bound to the defect, and not spread through the cell or along a core. A carrier that only a hybrid's own relaxation would trap is missed.", "search": "At the core the learned potential PET-MAD made 62 relaxations, from unlike sites and from random leaps. At each charge of the main search another learned potential relaxed 42 starts. In 120 more in all, a neighbour had filled the vacancy. DFT relaxed 33 structures: the lowest of those and some sites picked for their strain or bonding, and at other charges its own lowest and some with a bond opened. The perfect crystal was searched likewise, with 32 in DFT.", "known_errors": "This kind of calculation missed its small check against measurements. In Si, r²SCAN binds neutral O 44% and neutral B 90% more strongly than measured, and neutral Au 53% more weakly, though measurements average over sites. A weaker check of sites, mostly against images of nitride alloys, passed with 9 of 10: in eight cases in GaN, AlN and diamond (four from one experiment) r²SCAN puts the solute on the observed side of the core, as its size alone would, and in GaN it picks the dislocation that gathers more Al, but not the one that gathers more Mg. Binding energies in other hosts, and the charge levels, are unchecked. In 15 repeats, a cell with 1.8 times the atoms changed r²SCAN's binding by 0.025 eV (3%) on average, and by up to 0.08 eV (20%) for a charged dopant in GaAs. In 5, a longer line changed it by 0.016 eV (1%) on average. In 29 random cases, two searches from different seeds, one twice as wide and neither with exchanges of atoms, gave main values within 0.05 eV in 25. For a vacancy and an interstitial in SiC they differed by 0.6 and 0.7 eV (19 and 66%). In 6 cases the energy at some charge differed by over 0.1 eV, so the other charges and the levels are less sure. On 67 bindings in 14 semiconductors, r²SCAN in VASP differed by 0.024 eV (2%) on average, and at most by 0.18 eV (43%), for Cu in InP. That leaves out five in which VASP ended in another spin state, and those in which it gave no value. In 58 tests of r²SCAN, PBEsol and RPBE on small cells, these settings gave forces within 0.5% of those at 600 eV with the default cores.", "doubts": ["A charged defect's binding here includes the electrostatic potential of a charged line, which depends on the distance to the other core, and in a real crystal on its screening."], "charge": {"at_the_core": -1, "in_the_perfect_crystal": -1}, "binding_energy_eV": {"r²SCAN": 1.8, "HSE06": 1.78, "dielectric-dependent r²SCAN hybrid": 1.87}, "agreement": "All find attraction. They span 0.09 eV, or 5% of their mean size.", "by_charge": {"+3": {"r²SCAN at the core": "leaves holes in a band", "r²SCAN in the perfect crystal": "4 Al at 3.29 Å from the defect's middle, 0.0 μB, and metastable, as freeing carriers to a band gains 0.21 eV"}, "+2": {"r²SCAN at the core": "not calculated", "r²SCAN in the perfect crystal": "4 Al at 2.94–2.99 Å from the defect's middle, 1.0 μB, and metastable, as freeing carriers to a band gains 0.19 eV"}, "+1": {"r²SCAN at the core": "1 Al + 1 Sb at 2.34–2.61 Å from the defect's middle, 0.0 μB", "r²SCAN in the perfect crystal": "2 Al at 2.14–2.15 Å from the defect's middle, 0.0 μB", "binding_eV": {"r²SCAN": 1.15, "HSE06": 1.16}}, "0": {"r²SCAN at the core": "3 Al + 1 Sb at 2.11–2.98 Å from the defect's middle, 1.0 μB", "r²SCAN in the perfect crystal": "3 Al at 2.08–2.48 Å from the defect's middle, 1.0 μB", "binding_eV": {"r²SCAN": 1.41}}, "−1": {"r²SCAN at the core": "3 Al + 1 Sb at 2.11–2.69 Å from the defect's middle, 0.0 μB", "r²SCAN in the perfect crystal": "4 Al at 2.17–2.19 Å from the defect's middle, 0.0 μB", "binding_eV": {"r²SCAN": 1.8, "HSE06": 1.78}}, "−2": {"r²SCAN at the core": "3 Al + 1 Sb at 1.67–2.88 Å from the defect's middle, 1.0 μB, but not stable while the clean core is neutral, so the core itself may hold these carriers", "r²SCAN in the perfect crystal": "3 Sb + 1 Al at 2.37–2.81 Å from the defect's middle, 1.0 μB"}, "−3": {"r²SCAN at the core": "3 Sb + 1 Al at 2.42–2.62 Å from the defect's middle, 0.0 μB, but not stable while the clean core is neutral, so the core itself may hold these carriers", "r²SCAN in the perfect crystal": "3 Sb + 1 Al at 2.37–2.81 Å from the defect's middle, 0.0 μB"}}, "charge_levels": {"about": "Transitions between the charges that count, in eV above the perfect crystal's valence edge, so with no shallow, hydrogen-like ones. HSE06 has only the charges that r²SCAN makes stable in or near its gap, at the core or in the crystal. The core's are given only within the window in which the clean core stays neutral, as judged by the clean array's bands and by opening a bond to trap two carriers.", "r²SCAN": {"crystal's_gap": 1.52, "in_the_perfect_crystal": {"+1/−1": 0.5, "−1/−3": 0.97}, "window": [0.14, 0.78], "at_the_core": {"+1/−1": 0.18}, "binding_eV_with_the_Fermi_level_at_the_window's_ends": [1.15, 1.8]}, "HSE06": {"crystal's_gap": 1.79, "in_the_perfect_crystal": {"+3/+1": 0.14, "+1/−1": 0.7, "−1/−3": 1.17}, "window": [0.14, 1.01], "at_the_core": {"+1/−1": 0.39}, "binding_eV_with_the_Fermi_level_at_the_window's_ends": [1.16, 1.78]}}, "by_place": {"about": "r²SCAN's binding at each unlike place that it relaxed, with the charge +1 there and in the perfect crystal. It leaves out 3 where the defect didn't hold that charge or the other dislocation changed, which may be lower.", "columns": ["x from the core's middle (Å)", "y", "the clean site's volume (% over the crystal's)", "nearest atoms", "binding (eV)"], "rows": [[-0.2, -1.1, 7.6, "1 Al + 1 Sb at 2.34–2.61 Å from the defect's middle", 1.15], [-0.1, -1.1, 8.3, "1 Al + 1 Sb at 2.33–2.62 Å from the defect's middle", 1.06], [10.7, 9.8, 0.0, "2 Al at 2.15 Å from the defect's middle", 0.03, "between the dislocations"]]}, "structures_in_r²SCAN": {"about": "Of the main states. Atoms are given in Å from the middle of the defect, with z along the line, and at the core y normal to {111}. The crystal's nearest neighbours are 2.68 Å apart.", "clean_core": {"period_ang": 8.74, "in_8.74_ang_of_line": {"rings_of_3_4_5_or_7_atoms": {"5": 3}, "atoms_without_their_four_usual_neighbours": {"Sb bonded to 3 Al and 1 Sb": 2}}, "shortest_and_longest_bonds_ang": {"Al–Sb": [2.63, 2.77], "Sb–Sb": [2.93, 2.93]}, "least_and_greatest_bond_angle_deg": [92, 124]}, "at_the_core": {"ang_from_the_core's_middle": 1.1, "side": "the extra half-plane's (compressed)", "clean_site's_Voronoi_volume_percent_over_the_crystal's": 7.6, "clean_site's_neighbours": {"Al": 3, "Sb": 1}, "electron's_potential_energy_at_the_clean_site_over_the_far_atoms'_eV": -0.57, "nearest_atoms": "3 Al + 1 Sb at 2.11–2.69 Å from the defect's middle", "ang_off_its_site": 0.0, "host_atoms_that_moved_over_0.3_bonds": 0, "moment_added_to_the_cell_muB": 0.0, "charge_correction_eV": 0.05, "atoms": ["Al 0.28 -1.92 -0.82", "Al -1.96 0.91 0.27", "Al 1.88 0.53 -1.17", "Sb -0.23 0.15 2.68", "Sb 3.56 0.14 0.95", "Sb 1.27 -3.35 1.29", "Sb -3.16 0.19 -2.30", "Sb -2.24 -3.20 -0.48", "Al 2.24 1.05 3.07", "Sb -1.83 3.63 0.24", "Sb 1.91 3.39 -1.58", "Al -0.03 -2.43 3.44", "Sb -3.78 0.20 2.05", "Al 0.72 4.53 0.51", "Sb 1.25 -3.32 -2.97", "Al 3.77 -2.50 1.22", "Al -3.69 -2.47 1.70"]}, "in_the_perfect_crystal": {"nearest_atoms": "4 Al at 2.17–2.19 Å from the defect's middle", "ang_off_its_site": 0.0, "host_atoms_that_moved_over_0.3_bonds": 0, "moment_added_to_the_cell_muB": 0.0, "charge_correction_eV": 0.05, "atoms": ["Al 1.91 0.93 0.44", "Al -0.24 -2.12 -0.43", "Al -1.08 0.25 -1.88", "Al -0.60 0.93 1.88", "Sb 3.47 0.06 -1.89", "Sb 1.10 -3.30 1.89", "Sb -1.19 3.18 -2.05", "Sb -3.39 0.06 2.05", "Sb 2.49 3.56 0.08", "Sb -2.52 -3.54 -0.08", "Sb -0.02 -0.06 -4.35", "Sb -3.75 -0.06 -2.21", "Sb -1.19 3.56 2.21", "Sb 1.20 -3.54 -2.24", "Sb 3.74 0.05 2.24", "Sb 0.05 0.04 4.36"]}}, "run_times": ["r²SCAN relaxation of the host alone in the dipole's cell, with a search for lower electronic states, in our DFT code (576 atoms): 37 s on one H100.", "a search of a defect's sites and shapes, with the learned potential PET-MAD, 2 runs (576 atoms): 207 to 275 s each on 16 vCPUs (AMD EPYC).", "r²SCAN relaxation of the defect in the dipole's cell, with a search for lower electronic states, in our DFT code, 33 runs (575 atoms): 35 to 279 s each on one H100.", "relaxations with a learned potential, and not DFT, 21 runs (575 atoms): 5 to 10 s each on one shared H100.", "HSE06 single point of the defect in the dipole's cell, with a search for lower electronic states, in our DFT code, 3 runs (575 atoms): 60 to 65 s each on one H100.", "HSE06 single point of the host alone in the dipole's cell, with a search for lower electronic states, in our DFT code (576 atoms): 66 s on one H100.", "r²SCAN relaxation of carriers that the clean core traps, in the dipole's cell, with a search for lower electronic states, in our DFT code, 2 runs (576 atoms): 40 to 42 s each on one H100.", "HSE06 single point of carriers that the clean core traps, in the dipole's cell, with a search for lower electronic states, in our DFT code (576 atoms): 70 s on one H100.", "dielectric-dependent r²SCAN hybrid single point of the defect in the dipole's cell, with a search for lower electronic states, in our DFT code (575 atoms): 88 s on one H100.", "dielectric-dependent r²SCAN hybrid single point of the host alone in the dipole's cell, with a search for lower electronic states, in our DFT code (576 atoms): 89 s on one H100.", "r²SCAN relaxation of the host alone in the perfect supercell, with a search for lower electronic states, in our DFT code (576 atoms): 31 s on one H100.", "r²SCAN relaxation of the defect in the perfect supercell, with a search for lower electronic states, in our DFT code, 32 runs (575 atoms): 35 to 225 s each on one H100.", "HSE06 single point of the defect in the perfect supercell, with a search for lower electronic states, in our DFT code, 4 runs (575 atoms): 59 to 65 s each on one H100.", "HSE06 single point of the host alone in the perfect supercell, with a search for lower electronic states, in our DFT code (576 atoms): 67 s on one H100.", "dielectric-dependent r²SCAN hybrid single point of the defect in the perfect supercell, with a search for lower electronic states, in our DFT code (575 atoms): 89 s on one H100.", "dielectric-dependent r²SCAN hybrid single point of the host alone in the perfect supercell, with a search for lower electronic states, in our DFT code (576 atoms): 93 s on one H100."]}